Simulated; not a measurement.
{"formula": "CrF3", "space_group": "R-3c", "property": "orbital make-up of the electronic states", "method": {"name": "r²SCAN+U (U = 1 eV on Cr), with Löwdin's projections of the states", "program": "our DFT code", "known_error": "In our tests on eleven compounds of Cr to Ni, VASP's U, which acts on other orbitals than our DFT code's, gave the d states 1 to 9 points more of the valence edge, in one made the lowest empty state another band's, and moved the d states' centre up by up to 0.4 eV and the anion's p down by up to 0.6 in the five where those were compared, while another choice of orbitals often changes a share by 10 to 60% of itself."}, "notes": ["Our DFT code projects the states on free atoms' orbitals, made orthogonal by Löwdin's method, and our own script averages over energy, so counts and shares are approximate.", "A shell's centre is the mean energy of the middle 80% of its filled states, over all its element's atoms, and its marks are the means around their 10% and 90% points. Its count includes its share of the bonds, so a formally empty shell has one too.", "What a shell has below the lowest energy that is counted, as in the 2s bands of N, O and F, is left out, so its count can be short.", "Energies are from the valence-band top, and states are counted down to −12 eV. A shell may have gaps between its marks, so its centre is a mean and needn't be a level. Weight in a distant band can pull a mark far out, and the centre too.", "The U lowers the filled states of the shell that it acts on and raises the empty ones, so these figures depend on its size.", "The shares of the highest filled and the lowest empty state are means over any states that are degenerate with them. Those within 0.3 eV can differ, since a flatter band nearby can outweigh that state.", "The rest of the states lies in shells that aren't named, such as most elements' outer s, or in no orbital, as between the atoms. Most metals' empty p shells aren't projected on, so their neighbours' counts and shares take in part of that weight.", "The remaining notes are on the crystal's structure and ground state.", "In our tests on five chlorides and bromides, the gap in r²SCAN with a U was up to 1.5 eV too narrow. We have tested no fluoride, whose gap may be several eV too narrow.", "r²SCAN+U can choose the wrong magnetic order, or give one to a crystal that really has none."], "caution": "The crystal's structure or ground state is in some doubt; see the notes after the results.", "structure": {"cell": {"a": 4.918, "c": 13.295}, "sites": [["Cr", "6b", 0, 0, 0], ["F", "18e", 0.3688, 0, 0.25]], "relaxed_in": "r²SCAN+U (U = 1 eV on Cr)", "starting_structure": "a measured one from the Crystallography Open Database"}, "values": {"filled_shells": {"Cr 3d": {"electrons_per_atom": 3.8, "centre_eV": -1.96, "lower_mark_eV": -5.3, "upper_mark_eV": -0.1}, "F 2p": {"electrons_per_atom": 5.6, "centre_eV": -3.66, "lower_mark_eV": -5.4, "upper_mark_eV": -2.0}}, "shares_within_0.3_eV_of_the_valence_band_top_percent": {"Cr 3d": 69, "F 2p": 28, "the rest": 3}, "shares_within_0.3_eV_of_the_conduction_band_bottom_percent": {"Cr 3d": 82, "F 2p": 8, "the rest": 9}, "shares_of_the_highest_filled_state_percent": {"Cr 3d": 66, "F 2p": 33, "the rest": 2}, "shares_of_the_lowest_empty_state_percent": {"Cr 3d": 84, "F 2p": 6, "the rest": 10}}, "ground_state": {"method": "r²SCAN+U", "program": "our DFT code", "energy_above_hull_meV_per_atom": 0, "magnetic_order": "antiferromagnetic"}, "notes_on_the_results": {"notes": ["The remaining notes are on the crystal's structure and ground state.", "In rougher runs, whose k-points may differ, another magnetic order has nearly the lowest one's energy, and a gap in r²SCAN+U that is about 0.5 eV narrower."]}, "run_times": {"this_property": ["Our DFT code, r²SCAN+U single point with density of states (8 atoms, 6×6×6 k-mesh, 14×14×14 k-mesh for the density of states, spin-polarised): 18 s on 16 vCPUs (AMD EPYC)."]}}